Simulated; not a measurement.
{"formula": "MnCr2GeTe6", "space_group": "R3", "property": "electric field gradients and quadrupole couplings", "method": {"name": "r²SCAN+rVV10", "program": "dft", "known_error": "In our tests on 74 crystals, none a known magnet or with a U, 83 quadrupole couplings lay typically 10% from the measured ones, but small ones can be far off, and in four salts with nearly degenerate d orbitals Fe's Mössbauer splittings were mostly 1.6 to 3 times too large."}, "notes": ["The gradients are for atoms at rest. Vzz is the tensor's principal value of largest size. A coupling is the size of eQVzz/h, for the isotope's tabulated quadrupole moment Q (Stone, IAEA, INDC(NDS)-0833, 2021). A site's number counts its element's sites in the structure's order.", "Spin–orbit coupling is left out, which can move the gradients at and beside Te. In our tests it moved some heavy elements' by next to nothing, and Bi's in Bi₂Se₃ by over half.", "The gradients are those of the magnetic state, whose order, uneven filling of the orbitals or slight distortion can give a site a gradient or an asymmetry that the structure's symmetry forbids. Where it makes a site's atoms differ, the largest is given. An NQR line leaves out the hyperfine field of that order, which would split it.", "The remaining notes are on the crystal's structure and ground state.", "r²SCAN+rVV10 can give a metal moments that are too large, or that the real one lacks, and can choose the wrong order."], "caution": "Some of these results are doubtful; see the notes after them.", "structure": {"cell": {"a": 6.987, "c": 18.634}, "sites": [["Mn", "3a", 0, 0, 0], ["Cr", "3a", 0, 0, 0.193], ["Cr", "3a", 0, 0, 0.6894], ["Ge", "3a", 0, 0, 0.4951], ["Te", "9b", 0.0199, 0.6707, 0.2645], ["Te", "9b", 0.0374, 0.3549, 0.7619]], "relaxed_in": "r²SCAN+rVV10", "starting_structure": "a calculated one from the Alexandria database"}, "values": {"sites": {"Mn": {"Vzz_1e21_V_per_m2": 0.42, "asymmetry": 0.0, "Vzz_axis": "along c", "isotope": "55Mn", "quadrupole_coupling_size_MHz": 3.36, "highest_NQR_line_MHz": 1.01}, "Cr1": {"Vzz_1e21_V_per_m2": 0.36, "asymmetry": 0.0, "isotope": "53Cr", "quadrupole_coupling_size_MHz": 1.3, "highest_NQR_line_MHz": 0.648}, "Cr2": {"Vzz_1e21_V_per_m2": 0.18, "asymmetry": 0.0, "isotope": "53Cr", "quadrupole_coupling_size_MHz": 0.653, "highest_NQR_line_MHz": 0.327}, "Ge": {"Vzz_1e21_V_per_m2": 1.53, "asymmetry": 0.0, "isotope": "73Ge", "quadrupole_coupling_size_MHz": 7.24, "highest_NQR_line_MHz": 1.21}, "Te1": {"Vzz_1e21_V_per_m2": -14.7, "asymmetry": 0.97}, "Te2": {"Vzz_1e21_V_per_m2": 14.6, "asymmetry": 0.55}}}, "ground_state": {"method": "r²SCAN+rVV10", "program": "dft", "energy_above_hull_meV_per_atom": 92, "magnetic_order": "ferromagnetic"}, "notes_on_the_results": {"notes": ["By Löwdin's projections, Mn's d orbitals hold 5.47 electrons, and dxy + dx²−y² − (dxz + dyz)/2 − dz² is 0.00, with z along the axis of Vzz. These counts move charge from anions to cations, so they compare only between sites with like neighbours, and to about 0.03 electron. A positive imbalance makes Vzz more positive, but uneven p orbitals, which aren't counted, often outweigh it.", "At Cr1, Cr2, Ge, Te1 and Te2, a coarser mesh of k-points may change the gradient by up to a quarter, or by 0.04 × 10²¹ V/m² where it is small.", "Where the asymmetry is near 1, Vzz's sign and axis say little."]}, "run_times": {"this_property": ["r²SCAN+rVV10 single point with electric field gradients, 2 runs (10 atoms, spin-polarised): 3.1 min (12×12×12 k-mesh) and 3.6 min (9×9×9 k-mesh) on 16 vCPUs.", "r²SCAN+rVV10 single point (10 atoms, 7×7×7 k-mesh, spin-polarised): 69 s on 16 vCPUs (AMD EPYC).", "Together these used 2.1 vCPU-hours."]}}